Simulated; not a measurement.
{"formula": "Na2CdSnSe2S2", "space_group": "C2", "property": "spin–orbit splittings at the band edges", "method": {"name": "r²SCAN with spin–orbit coupling", "program": "dft", "known_error": "In our tests on 11 semiconductors with no atom heavier than tellurium, r²SCAN's split-off energies were typically 5% under the measured ones (in Carrier and Wei, arXiv:cond-mat/0403409), while its gaps are usually too narrow, and its spin splittings have had only one test against measurement (Sakano et al., arXiv:1205.3005)."}, "notes": ["The bands, and so the gap, were made self-consistent with spin–orbit coupling, with no atom moved.", "Coordinates of k are in the reciprocal axes of the conventional cell.", "The remaining notes are on the crystal's structure and ground state.", "The gap in r²SCAN+rVV10 is typically 20 to 30% too narrow, by our tests."], "caution": "The crystal's structure or ground state is in some doubt; see the notes after the results.", "structure": {"cell": {"a": 8.582, "b": 8.531, "c": 6.788, "beta": 128.41}, "sites": [["Na", "2a", 0, 0, 0], ["Na", "2b", 0, 0.2027, 0.5], ["Cd", "2a", 0, 0.458, 0], ["Sn", "2b", 0, 0.6536, 0.5], ["Se", "4c", 0.2189, 0.7623, 0.9426], ["S", "4c", 0.2161, 0.4888, 0.4759]], "relaxed_in": "r²SCAN+rVV10", "starting_structure": "a calculated one from the Open Quantum Materials Database"}, "values": {"r²SCAN_gap_without_the_coupling_eV": 1.9, "r²SCAN_gap_with_the_coupling_eV": 1.87, "valence_top_at": "near k = (0.03, 1, 0.04)", "conduction_bottom_at": "Γ", "valence_spin_splitting_meV": 41, "valence_spin_splitting_coefficient_α_eV_Å": 0.29, "conduction_spin_splitting_meV": 0, "conduction_spin_splitting_coefficient_α_eV_Å": "under 0.05"}, "ground_state": {"method": "r²SCAN+rVV10", "program": "dft", "energy_above_hull_meV_per_atom": 36, "magnetic_order": "none"}, "notes_on_the_results": {"notes": ["Without the coupling, neither edge is a threefold level that lies clear of the other bands, so no split-off energy is given.", "Spins at the valence edge: the band's two branches lie 41 meV apart. The edge lies 0.074 Å⁻¹ from the zone-boundary point k = (0, 1, 0), where time reversal makes them meet, and 9.4 meV higher than the band there. Near that point they part by 2αk, with a linear coefficient α of 0.29 eV Å roughly along [2 0 3] and next to nothing across it. The spins keep mostly to one axis, along [1 0 2]. Their component along it makes up 98% of their squared length, with each direction of k weighted by its splitting squared. Rashba's pattern makes up 1% of the spins' squared length, with the same weights.", "Spins at the conduction edge: the band's two branches lie within 1 meV of each other. Near Γ they have no splitting that is linear in k, or one with a coefficient under 0.05 eV Å. The fit gives about 0.013, which is too small to be resolved here.", "The remaining notes are on the crystal's structure and ground state.", "The crystal's relaxation moved far from the starting structure."]}, "run_times": {"this_property": ["r²SCAN single point, 2 runs (8 atoms): 16 s (60 k-points) and 49 s (200 k-points) on 4 vCPUs (Intel Xeon).", "r²SCAN single point with band energies, 2 runs (8 atoms, 60 k-points): 12 s (bands at 15 k-points) and 54 s (bands at 79 k-points) on 4 vCPUs (Intel Xeon).", "r²SCAN+SOC single point with band energies (8 atoms, 60 k-points, with a search for the band edges over many further k-points): 28 s on 16 vCPUs (AMD EPYC).", "Together these used 16 vCPU-minutes."]}}